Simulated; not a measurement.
{"formula": "Cu2HgGeSeS3", "space_group": "Cm", "property": "point defect", "of": {"defect": "Sb on Ge's site"}, "method": {"name": "r²SCAN supercell at one k-point, searched from several starting structures in PBEsol, corrected for its size, and set against HSE06's band edges", "program": "VASP 6.6.1, with our DFT code for the band edges and the permittivity, and pydefect 0.10.1 for the correction"}, "notes": ["Only the nearest neighbours are listed, so longer bonds may be left out.", "The remaining notes are on the crystal's structure and ground state.", "r²SCAN puts Cu's and Ag's filled d levels too high, so such a compound's gap is typically 0.6 to 1.1 eV too narrow, and can close."], "caution": "Some of these results are doubtful; see the notes after them.", "values": {"host_band_gap_eV": 0.94, "stable_charges": [1, 0], "transition_levels": [{"charges": "+1/0", "above_valence_band_eV": 0.84, "below_conduction_band_eV": 0.1}], "formation_energy_with_fermi_level_at_valence_band_top_eV": {"+1": 0.6, "0": 1.44, "-1": 2.46}, "formation_energy_with_fermi_level_in_mid_gap_eV": 1.07, "growth_for_these_energies": {"favours_the_defect": "most", "chemical_potentials_from_elements_at_0_K_eV": {"Sb": 0.0, "Ge": 0.0}, "in_equilibrium_with": ["the phases into which the crystal would decompose, in its place", "elemental Ge", "elemental Sb"]}, "unpaired_electrons": {"+1": 0, "0": 1}}, "structure": {"cell": {"a": 7.894, "b": 7.877, "c": 6.596, "beta": 126.21}, "sites": [["Cu", "4b", 0, 0.2351, 0], ["Hg", "2a", 0.4911, 0, 0.4839], ["Ge", "2a", 0.9815, 0, 0.4806], ["Se", "2a", 0.3548, 0, 0.7649], ["S", "2a", 0.8938, 0, 0.7505], ["S", "4b", 0.3546, 0.2751, 0.2156]], "relaxed_in": "r²SCAN", "starting_structure": "a calculated one from the Open Quantum Materials Database"}, "ground_state": {"method": "r²SCAN", "program": "our DFT code", "energy_above_hull_meV_per_atom": 24, "magnetic_order": "none"}, "notes_on_the_results": {"notes": ["Charges from +1 to −1 were calculated, in a supercell of 48 atoms whose images lie 10.3 Å apart. There, at one mean-value k-point, away from Γ, VASP relaxed eleven defect structures with PBEsol, and then, with r²SCAN, the best at each charge that the defect held. A relaxation stops, often at its first step in the second functional, once it is predicted to gain under 4 meV more in the first or 8 meV in the second, and that gain is counted. One that runs out of steps may have up to 50 meV left. The size correction (after Kumagai and Oba) uses a static permittivity of 12.9 to 16.3 by axis, from our DFT code's perturbation theory with r²SCAN. That functional gives this crystal a direct gap of only 0.24 eV, so the permittivity is a rough one, from a coarse k-mesh that avoids the points of high symmetry.", "Aligned by the mean electrostatic potential, HSE06's valence-band top lies 0.58 eV below r²SCAN's, and its conduction-band bottom 0.12 eV above r²SCAN's, whose gap is 0.24 eV with the supercell's settings. These values leave out spin–orbit coupling, which hardly changes the ground state's gap. Unless it is said below, a deep level stays put while those edges move, so its depth changes by that edge's shift.", "No negative state was found to be stable in the gap (though the crossing (0/−1) lies only 0.08 eV inside the conduction band).", "At a charge of +1, it has 3 S at 2.44 Å and 1 Se at 2.56 Å, where Ge had 3 S at 2.26 Å and 1 Se at 2.38 Å. At a charge of 0, with one unpaired electron and 59% of the atoms' spin on three S and one Sb, it has 3 S at 2.52 to 2.55 Å and 1 Se at 2.63 Å, where Ge had 3 S at 2.26 Å and 1 Se at 2.38 Å.", "These energies put the crystal 24 meV per atom above its competing phases of other formulas, which is within the functional's error, so it is taken as level with them, which narrows the chemical potentials' range or fixes them."], "on_the_method": {"known_error": "Twenty donors' levels were 0.15 eV from measured ones on average, but the seven deeper than 0.1 eV were 0.4 off and the worst 1.4; formation energies were 0.5 eV off for Schottky and Frenkel pairs, nearly all in halides, and a like calculation of neutral oxygen vacancies was 0.8 eV off."}}, "run_times": {"this_property": ["Our DFT code, r²SCAN single point (8 atoms, 60 k-points): 10 s on 4 vCPUs (AMD EPYC).", "Our DFT code, HSE06 single point with band energies, 2 runs (8 atoms, 100 k-points): 84 s (bands at 3 k-points) and 1.8 min (bands at 5 k-points) on 16 vCPUs (AMD EPYC).", "Our DFT code, HSE06 single point (8 atoms, 100 k-points): 56 s on 16 vCPUs (AMD EPYC).", "Our DFT code, r²SCAN single point with band energies (8 atoms, 128 k-points, bands at 4 k-points): 15 s on 4 vCPUs (AMD EPYC).", "Our DFT code, r²SCAN DFPT permittivity and Born charges with their ground state (8 atoms, 60 k-points): 2.8 min on 16 vCPUs (AMD EPYC).", "Our DFT code, r²SCAN DFPT Γ-point phonons with their ground state (8 atoms, 60 k-points): 13 min on 16 vCPUs (AMD EPYC).", "pydefect, finite-size charge corrections, 10 runs: 2 s each on 4 vCPUs, summing to 20 s.", "Its runs, timed or not, include those on the perfect crystal, and any on an element, but not those behind its hull of competing phases."]}}